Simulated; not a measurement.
{"formula": "CaSbAsO6", "space_group": "P-31c", "property": "Seebeck coefficient against doping and temperature", "of": {"carriers": "electrons"}, "method": {"name": "Boltzmann equation at a constant relaxation time, on HSE06's bands with spin–orbit coupling, as our own script fitted them to its levels and r²SCAN's", "program": "The DFT code and BoltzTraP2 26.3.1", "known_error": "In our only tests with gaps over 1 eV in r²SCAN, on three oxides and TiCoSb, whose gaps reach 2.2 eV, it fell short of all 14 measured coefficients, typically by a third."}, "notes": ["BoltzTraP2 interpolated the bands from 57 k-points that symmetry leaves distinct, and misses further points near the edges by about 5 meV.", "Each mass is that of one parabolic band with as many electrons and the same conductivity or Seebeck coefficient.", "The values without an axis are for grains of all orientations side by side.", "While one sign of carrier conducts, the coefficient depends on how the relaxation time changes with energy, and not on its length. The second set of values has scattering in proportion to the density of states, which in doped crystals missed measurements by more, nearly always falling short, and sometimes had the wrong sign.", "The highest power factor is sought among the dopings of 10¹⁷ to 10²¹ per cm³ that give the coefficient the carriers' own sign, and leave the Fermi level within 0.5 eV of the gap.", "Doping only moves the Fermi level in the static crystal's bands, which is crude at 10²¹ per cm³. Phonon drag and polarons are left out, and whether the crystal can be so doped or so heated isn't calculated.", "The remaining notes are on the crystal's structure and ground state.", "The gap in r²SCAN is typically 20 to 30% too narrow, by our tests."], "caution": "Some of these results are doubtful; see the notes after them.", "values": {"net_doping_per_cm3": [1e+18, 1e+19, 1e+20, 1e+21], "seebeck_coefficient_microvolt_per_K": {"300 K": [-387, -198, -60, null], "600 K": [-477, -283, -114, null], "900 K": [-532, -336, -155, null]}, "seebeck_coefficient_with_scattering_by_density_of_states_microvolt_per_K": {"300 K": [-336, -155, -34, null], "600 K": [-426, -234, -76, null], "900 K": [-479, -284, -110, null]}, "seebeck_coefficient_by_axis_microvolt_per_K": {"a": {"300 K": [-387, -198, -61, null], "600 K": [-478, -283, -114, null], "900 K": [-532, -336, -155, null]}, "c": {"300 K": [-386, -197, -57, null], "600 K": [-476, -281, -115, null], "900 K": [-532, -336, -157, null]}}, "conductivity_over_relaxation_time_1e18_per_ohm_m_s": {"300 K": [0.064, 0.64, 6.0, null], "600 K": [0.062, 0.62, 5.9, null], "900 K": [0.06, 0.6, 5.7, null]}, "conductivity_over_relaxation_time_by_axis_1e18_per_ohm_m_s": {"a": {"300 K": [0.073, 0.72, 6.8, null], "600 K": [0.07, 0.7, 6.7, null], "900 K": [0.068, 0.68, 6.5, null]}, "c": {"300 K": [0.048, 0.47, 4.2, null], "600 K": [0.045, 0.45, 4.2, null], "900 K": [0.044, 0.43, 4.2, null]}}, "fermi_level_above_the_conduction_band_bottom_eV": {"300 K": [-0.05, 0.02, 0.17, null], "600 K": [-0.16, -0.03, 0.16, null], "900 K": [-0.29, -0.1, 0.13, null]}, "conductivity_mass_in_electron_masses": {"300 K": [0.44, 0.44, 0.47, null], "600 K": [0.45, 0.46, 0.48, null], "900 K": [0.47, 0.47, 0.49, null]}, "seebeck_mass_in_electron_masses": {"300 K": [0.43, 0.44, 0.44, null], "600 K": [0.44, 0.44, 0.46, null], "900 K": [0.45, 0.45, 0.46, null]}, "highest_power_factor_over_relaxation_time_1e10_W_per_m_K2_s": {"300 K": 2.8, "600 K": 7.7, "900 K": 14}, "doping_at_that_power_factor_per_cm3": {"300 K": 3e+19, "600 K": 8e+19, "900 K": 1e+20}, "seebeck_coefficient_at_that_power_factor_microvolt_per_K": {"300 K": -132, "600 K": -130, "900 K": -135}, "gap_of_these_bands_eV": 5.09}, "structure": {"cell": {"a": 5.058, "c": 10.092}, "sites": [["Ca", "2b", 0, 0, 0], ["Sb", "2c", "1/3", "2/3", 0.25], ["As", "2d", "2/3", "1/3", 0.25], ["O", "12i", 0.021, 0.3829, 0.6453]], "relaxed_in": "r²SCAN", "starting_structure": "a calculated one from the Alexandria database"}, "ground_state": {"method": "r²SCAN", "program": "dft", "energy_above_hull_meV_per_atom": 15, "magnetic_order": "none"}, "notes_on_the_results": {"notes": ["The bands are r²SCAN's, corrected by a fit to HSE06's own levels at 38 k-points. Near the edges the fit misses a point that is left out of it by about 7 meV, on average.", "The bands have a gap of 5.09 eV, against a gap of 3.93 eV in r²SCAN with spin–orbit coupling.", "Within 0.3 eV of their bottom, the conduction bands have minima at Γ (one valley). Near the valence band's top the fit misses one of HSE06's own levels by 27 meV.", "A null Seebeck coefficient at one doping is where the Fermi level would lie over 0.5 eV beyond the gap, which wasn't calculated."]}, "run_times": {"this_property": ["r²SCAN+SOC single point with band energies, 5 runs (18 atoms, 48 k-points): from 6 s (bands at 4 k-points) to 40 s (bands at 67 k-points) on 16 vCPUs, summing to 1.7 min.", "Gaussian-process model of a hybrid's correction to the bands, 3 runs: 1 to 2 s each on 4 vCPUs (AMD EPYC), summing to 4 s.", "HSE06+SOC single point with band energies, 4 runs (18 atoms, 32 k-points, light settings): from 91 s (bands at 6 k-points) to 3.2 min (bands at 9 k-points) on 32 vCPUs (Intel Xeon), summing to 8.9 min.", "BoltzTraP2, band interpolation and Boltzmann transport (18 atoms, 17 bands, 57 irreducible k-points): 8 s on 4 vCPUs (AMD EPYC).", "BoltzTraP2, band interpolation and search for valleys (18 atoms, 17 bands, 57 irreducible k-points): 4 s on 4 vCPUs (AMD EPYC).", "Together these used 5.2 vCPU-hours."]}}